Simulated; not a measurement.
{"formula": "ZrPd3", "space_group": "P6_3/mmc", "property": "relaxed structure and ground state", "method": {"name": "revPBE", "program": "dft", "in_general": "The crystal is relaxed with density functional theory in a plane-wave PAW code, using revPBE, a GGA functional, with spin. DFT starts from a learned potential's guess (PET-MAD or PET-OMat) where that lies near the starting structure, and from the starting structure too where the guess goes far. A few collinear magnetic orders are tried wherever a moment survives, and the relaxation keeps the starting symmetry unless such an order lowers it. All this is at 0 K, for perfectly ordered crystals, without zero-point energy, spin–orbit coupling, a Hubbard U or long-range dispersion forces."}, "values": {"volume_Å3_per_atom": 16.61, "density_g_per_cm3": 10.26, "formation_energy_eV_per_atom": -0.813, "band_gap_eV": 0.0, "magnetic_order": "none"}, "structure": {"cell": {"a": 5.716, "c": 9.396}, "sites": [["Zr", "2a", 0, 0, 0], ["Zr", "2c", "1/3", "2/3", 0.25], ["Pd", "6g", 0.5, 0, 0], ["Pd", "6h", 0.8308, 0.6616, 0.25]], "relaxed_in": "revPBE", "starting_structure": "a measured one from the Crystallography Open Database", "before_relaxation": {"space_group": "P6_3/mmc", "cell": {"a": 5.612, "c": 9.235}, "sites": [["Zr", "2a", 0, 0, 0], ["Zr", "2c", "1/3", "2/3", 0.25], ["Pd", "6g", 0.5, 0, 0], ["Pd", "6h", 0.833, 0.666, 0.25]]}}, "measured": ["Measured at an unlisted temperature: a = 5.612 Å and c = 9.235 Å (Transactions of the Metallurgical Society of AIME 215, 976, 1959; COD 1523504). The relaxed volume is 5.5% larger. In the measured cell, the relaxed fractional coordinates put every atom within 0.03 Å of its measured place."], "notes_on_the_results": {"notes": ["Relaxed ZrPd₃: space group P6_3/mmc, 16 atoms in the primitive cell, 16.61 Å³ per atom, 10.26 g/cm³", "Neighbours: Zr1 has 12 Pd (6 at 2.86 and 6 at 2.89 Å) [cuboctahedron]. Zr2 has 12 Pd (6 at 2.86 and 6 at 2.87 Å) [anticuboctahedron]. Pd1 has 4 Zr (2 at 2.86 and 2 at 2.87 Å) and 8 Pd at 2.86 Å [cuboctahedron]. Pd2 has 8 Pd (2 at 2.81, 4 at 2.86 and 2 at 2.90 Å) and 4 Zr (2 at 2.86 and 2 at 2.89 Å) [anticuboctahedron].", "Formation energy: −0.813 eV per atom, from hcp Zr (space group P6_3/mmc) and fcc Pd (space group Fm-3m, ferromagnetic in revPBE, unlike the real metal).", "Magnetism: no moments. No lower state came from starting with parallel spins.", "Band gap (revPBE): none, so it is a metal. Its electrons could fill whole bands, but these overlap the next by at least 1.07 eV. The density of states at the Fermi level, averaged over about 0.1 eV, is 0.21 per eV per atom."]}, "run_times": {"this_calculation": ["revPBE single point, 5 runs (16 atoms): from 14 s (144 k-points, light settings) to 26 s (486 k-points) on 4 vCPUs (AMD EPYC), summing to 1.7 min.", "revPBE relaxation (16 atoms, 196 k-points, 5 steps): 10 s on 16 vCPUs (AMD EPYC).", "revPBE single point with band energies (16 atoms, 245 k-points, bands at 90 k-points): 8 s on 16 vCPUs (AMD EPYC).", "Together these used 12 vCPU-minutes."]}}